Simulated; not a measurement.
{"formula": "Ca2Ni3Zn2", "space_group": "C2/m", "property": "Bader charges", "method": {"name": "r²SCAN, with Bader's analysis of the density", "program": "our DFT code", "known_error": "In our tests on over 100 crystals, our DFT code's and VASP's mean charges of an element differed by 0.01 e in the median, and by about 0.3 e at most, in perchlorates, where our DFT code's match a calculation with all the electrons."}, "notes": ["A Bader charge is not an oxidation state: in a salt it's usually smaller, and in an alloy it also counts how the atoms share the space.", "Our own script averages the atoms' charges, and gives any maximum of the density on a bond between two like atoms of a non-metal or metalloid to those atoms.", "Electrons between the atoms, as in an electride, count as an atom's unless the density has a maximum there."], "structure": {"cell": {"a": 10.089, "b": 4.17, "c": 6.377, "beta": 118.82}, "sites": [["Ca", "4i", 0.3387, 0, 0.2387], ["Ni", "2a", 0, 0, 0], ["Ni", "4i", 0.0893, 0, 0.4223], ["Zn", "4i", 0.3723, 0, 0.7577]], "relaxed_in": "r²SCAN", "starting_structure": "a calculated one from the Alexandria database"}, "values": {"mean_charges_e": {"Ca": 1.3, "Ni": -0.68, "Zn": -0.28}, "mean_basin_volumes_Å3": {"Ca": 13.6, "Ni": 18.2, "Zn": 17.8}}, "ground_state": {"method": "r²SCAN", "program": "our DFT code", "energy_above_hull_meV_per_atom": 92, "magnetic_order": "none"}, "run_times": {"this_property": ["Our DFT code, r²SCAN single point with Bader charges (7 atoms, 864 k-points): 13 s on 16 vCPUs (AMD EPYC)."]}}